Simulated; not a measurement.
{"material": "amorphous Si₈₂Al₁₈ oxynitride with 73% N", "family": "silicate glasses and oxynitrides", "design": {"base": "Si", "second": "Al", "second_percent": 18, "third": null, "third_percent": 0, "fourth": null, "fourth_percent": 0, "nitrogen": 73}, "nominal_atomic_percent": {"Al": 7.5, "N": 42.57, "O": 15.75, "Si": 34.18}, "method": "One cell of this glass, which learned potentials quenched from the melt and DFT then relaxed. One cell's values scatter about the glass's. Springs kept the hot anions from pairing. So fast a quench leaves more disorder than a real glass has, and the composition may really crystallise or unmix. VASP then calculated the cells in r²SCAN+rVV10 at one k-point, without spin. A cell counts as relaxed if no force is over 0.15 eV/Å. A learned potential proposes how the ions follow a strain or a field, and directions in which it slides are pinned. That can leave one cell's modulus a fifth too high. The moduli are Voigt's averages, an upper bound. Neighbours are counted within 1.32 times the cation's usual distance to its three nearest anions, and their means are over the cations. The mean bond length averages each kind of bond's median. The formation energy is from the elements' crystals and molecules, whose runs had their own cutoff and k-meshes, with no correction. The electrons' responses are plain r²SCAN's. The spectrum is of independent electrons on a finer mesh, with the empty bands raised by HSE06's shift. Tauc's line is fitted where α is 30,000 to 200,000 per cm, and no gap is given where it ends well below the cells' lowest transitions. The index is at 633 nm, from ε∞ in a finite field, with that spectrum's dispersion.", "check_against_measurements": {"summary": "Against measurements on dense films and bulk glasses of oxides and oxynitrides, this method's mean error, and its root-mean-square error in a change, were: density 1% low and 5% (45 cases); Young's modulus 18% low and 21% (29 cases); index 1% high and 3% (34 cases); dielectric constant κ 3% low and 37% (76 cases); Tauc gap 13% low and 23% (31 cases, and 1 with no value). Over amorphous materials of all sorts, they were 1% high and 2% for 50 bond lengths, and 1% high and 13% for 53 coordination numbers. No formation energy or thermal conductivity was compared.", "properties": {"density": {"bar": "met", "least_change_taken_as_resolved": "12%"}, "Young's modulus": {"bar": "missed, with an error in a change of 21% (23% among films), against a bar of 11% and 64% for predicting no change", "least_change_taken_as_resolved": "26%"}, "refractive index": {"bar": "missed, with an error in a change of 4.1% among films, against a bar of 3.5% and 19% for predicting no change", "least_change_taken_as_resolved": "7%"}, "dielectric constant κ": {"bar": "missed, with an error in a change of 37% (45% among films), against a bar of 15% and 90% for predicting no change", "least_change_taken_as_resolved": "45%"}, "Tauc gap": {"bar": "missed, with an error in a change of 23%, against a bar of 9% and 39% for predicting no change", "least_change_taken_as_resolved": "26%"}, "mean bond length": {"bar": "missed, with an error in a change of 2.7% among films, against a bar of 2% and 22% for predicting no change", "least_change_taken_as_resolved": "4%"}, "mean coordination number": {"bar": "missed, with an error in a change of 13% (15% among films), against a bar of 10% and 69% for predicting no change", "least_change_taken_as_resolved": "17%"}}}, "atoms_in_the_cell": {"Al": 8, "N": 44, "O": 16, "Si": 35}, "density_g_per_cm3": 2.834, "youngs_modulus_gpa": 187.616, "mean_coordination": 4.023, "mean_bond_length_angstrom": 1.747, "formation_energy_ev_per_atom": -1.54, "bulk_modulus_gpa": 122.579, "shear_modulus_gpa": 75.354, "failures": [], "structure_from_the_learned_potential": {"cubic_cell_side_angstrom": 10.696, "positions_angstrom": {"Al": [[3.835, 0.02, 9.673], [7.297, 3.338, 1.673], [2.835, 2.466, 8.238], [3.31, 0.828, 4.375], [2.185, 2.637, 2.493], [4.732, 8.302, 8.191], [10.666, 2.319, 7.7], [6.616, 6.179, 10.501]], "N": [[1.556, 7.58, 0.668], [1.868, 2.091, 4.276], [10.251, 9.288, 4.658], [3.446, 1.1, 2.472], [7.185, 3.91, 7.06], [6.287, 4.873, 1.112], [8.956, 3.514, 2.529], [6.453, 8.803, 8.656], [10.424, 3.156, 5.123], [9.851, 6.383, 4.389], [4.931, 1.066, 5.214], [7.572, 2.076, 0.344], [7.442, 7.415, 3.21], [0.946, 2.588, 1.215], [5.568, 5.633, 8.996], [6.807, 5.859, 4.968], [9.767, 1.151, 3.721], [10.134, 0.813, 10.688], [1.04, 8.186, 6.317], [2.654, 9.871, 4.851], [6.218, 2.759, 8.936], [3.734, 3.788, 2.33], [5.545, 0.09, 10.452], [10.52, 4.15, 8.249], [7.518, 2.815, 4.821], [9.638, 6.983, 1.536], [6.072, 2.199, 2.694], [3.417, 8.86, 1.733], [2.84, 4.324, 8.869], [0.506, 0.601, 6.276], [8.896, 1.916, 8.339], [2.382, 0.384, 0.067], [7.049, 7.96, 0.472], [3.366, 6.988, 8.193], [4.621, 5.993, 3.141], [1.731, 3.119, 6.869], [6.664, 0.645, 7.33], [3.885, 0.997, 8.086], [1.163, 7.351, 3.378], [4.586, 9.41, 6.746], [3.986, 6.272, 0.253], [8.871, 9.618, 1.88], [8.082, 10.358, 9.834], [5.13, 3.76, 4.905]], "O": [[3.844, 8.853, 9.784], [1.429, 5.754, 6.803], [8.275, 7.801, 5.871], [10.177, 8.784, 10.273], [7.973, 5.185, 9.368], [9.699, 4.093, 0.133], [7.948, 10.097, 4.514], [4.709, 2.447, 0.324], [0.513, 4.88, 2.304], [3.364, 7.268, 5.589], [8.832, 9.813, 7.204], [1.216, 1.933, 9.06], [5.192, 8.357, 4.298], [2.484, 4.641, 4.59], [1.288, 9.97, 2.295], [10.392, 6.332, 9.649]], "Si": [[8.205, 6.756, 4.624], [4.61, 2.269, 1.925], [0.277, 7.679, 4.82], [3.97, 8.768, 5.312], [9.216, 10.277, 3.443], [6.69, 4.256, 5.486], [0.295, 1.498, 4.859], [9.427, 10.013, 0.256], [1.427, 4.528, 7.865], [10.35, 3.676, 1.541], [1.492, 3.515, 5.253], [2.338, 7.082, 6.846], [5.869, 6.942, 3.837], [10.654, 7.359, 0.153], [6.609, 4.397, 8.592], [4.971, 0.407, 6.852], [9.049, 2.76, 4.04], [8.165, 7.964, 1.789], [1.033, 1.427, 10.63], [3.862, 5.659, 9.193], [4.005, 4.58, 3.935], [5.922, 2.223, 4.388], [8.768, 9.315, 5.691], [10.583, 6.285, 2.81], [1.156, 9.836, 5.734], [6.042, 1.757, 10.331], [2.747, 10.482, 1.599], [1.789, 8.379, 2.209], [6.606, 9.412, 10.264], [9.644, 4.903, 9.434], [8.691, 1.422, 9.965], [4.685, 5.266, 1.549], [3.256, 7.853, 0.311], [7.315, 2.228, 7.692], [7.503, 10.041, 8.114]]}}, "structure_relaxed_by_dft": {"cubic_cell_side_angstrom": 10.666, "positions_angstrom": {"Al": [[3.825, 0.004, 9.642], [7.276, 3.337, 1.664], [2.843, 2.467, 8.23], [3.3, 0.823, 4.365], [2.182, 2.644, 2.492], [4.73, 8.251, 8.169], [10.657, 2.272, 7.662], [6.62, 6.156, 10.469]], "N": [[1.547, 7.559, 0.672], [1.874, 2.088, 4.266], [10.22, 9.271, 4.649], [3.44, 1.097, 2.47], [7.161, 3.905, 7.039], [6.272, 4.866, 1.113], [8.933, 3.528, 2.513], [6.441, 8.78, 8.629], [10.406, 3.175, 5.073], [9.814, 6.354, 4.385], [4.92, 1.058, 5.198], [7.547, 2.069, 0.34], [7.42, 7.388, 3.205], [0.952, 2.57, 1.213], [5.548, 5.632, 8.969], [6.76, 5.862, 4.976], [9.733, 1.158, 3.701], [10.116, 0.801, 10.646], [1.026, 8.171, 6.32], [2.636, 9.848, 4.85], [6.197, 2.75, 8.907], [3.729, 3.778, 2.329], [5.521, 0.086, 10.445], [10.469, 4.125, 8.177], [7.496, 2.821, 4.802], [9.608, 6.95, 1.53], [6.059, 2.189, 2.677], [3.405, 8.83, 1.742], [2.824, 4.308, 8.856], [0.498, 0.621, 6.262], [8.879, 1.908, 8.313], [2.381, 0.366, 0.066], [7.022, 7.929, 0.471], [3.344, 6.968, 8.176], [4.607, 5.988, 3.129], [1.748, 3.105, 6.846], [6.654, 0.644, 7.3], [3.874, 0.99, 8.066], [1.151, 7.33, 3.382], [4.568, 9.377, 6.737], [3.953, 6.238, 0.261], [8.845, 9.587, 1.872], [8.056, 10.33, 9.805], [5.109, 3.747, 4.883]], "O": [[3.853, 8.813, 9.768], [1.424, 5.733, 6.779], [8.256, 7.787, 5.868], [10.134, 8.743, 10.231], [7.951, 5.176, 9.34], [9.693, 4.048, 0.1], [7.91, 10.077, 4.499], [4.683, 2.445, 0.319], [0.535, 4.864, 2.282], [3.345, 7.246, 5.572], [8.831, 9.801, 7.189], [1.224, 1.916, 9.031], [5.173, 8.36, 4.278], [2.461, 4.649, 4.565], [1.277, 9.951, 2.299], [10.387, 6.295, 9.609]], "Si": [[8.171, 6.735, 4.628], [4.597, 2.26, 1.918], [0.264, 7.648, 4.825], [3.951, 8.751, 5.301], [9.185, 10.252, 3.428], [6.659, 4.254, 5.475], [0.293, 1.506, 4.833], [9.398, 9.979, 0.249], [1.414, 4.505, 7.84], [10.329, 3.663, 1.523], [1.488, 3.515, 5.24], [2.322, 7.067, 6.836], [5.847, 6.94, 3.828], [10.624, 7.323, 0.15], [6.582, 4.391, 8.564], [4.96, 0.401, 6.836], [9.024, 2.773, 4.02], [8.142, 7.934, 1.783], [1.041, 1.413, 10.6], [3.84, 5.643, 9.178], [3.986, 4.583, 3.925], [5.909, 2.212, 4.369], [8.741, 9.302, 5.676], [10.554, 6.256, 2.807], [1.138, 9.813, 5.725], [6.017, 1.748, 10.3], [2.745, 10.449, 1.602], [1.776, 8.357, 2.215], [6.579, 9.381, 10.24], [9.622, 4.874, 9.38], [8.677, 1.427, 9.939], [4.673, 5.254, 1.545], [3.247, 7.823, 0.323], [7.302, 2.224, 7.665], [7.495, 10.016, 8.093]]}}, "run_times": ["melt and quench on the learned potential PET-MAD-S 1.6 (with VASP's single points, to correct its pressure), 6 runs (101 to 103 atoms): 4,833 to 8,122 s each on 4 vCPUs (AMD EPYC).", "r²SCAN+rVV10 relaxation in VASP, 6 runs (101 to 103 atoms): 198 to 367 s each on 16 vCPUs (AMD EPYC, Intel Xeon).", "r²SCAN response to a field in VASP, 4 runs (101 to 103 atoms): 433 to 1,131 s each on 16 vCPUs (AMD EPYC, Intel Xeon).", "r²SCAN+rVV10 force constants in VASP, 4 runs (101 to 103 atoms): 689 to 1,226 s each on 16 vCPUs (AMD EPYC).", "r²SCAN+rVV10 elastic constants in VASP, 6 runs (101 to 103 atoms): 471 to 1,103 s each on 16 vCPUs (AMD EPYC, Intel Xeon).", "HSE06 levels in VASP, 4 runs (101 to 103 atoms): 82 to 109 s each on 16 vCPUs (AMD EPYC, Intel Xeon).", "r²SCAN optical spectrum in VASP, 4 runs (101 to 103 atoms): 310 to 674 s each on 16 vCPUs (AMD EPYC, Intel Xeon)."]}